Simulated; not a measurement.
{"formula": "C16H12O10", "space_group": "P-1", "property": "relaxed structure and formation energy", "method": {"name": "r²SCAN+rVV10", "program": "dft", "known_error": "On molecular and organic crystals with hydrogen in our tests, none with a Hubbard U, it put 14 formation energies 0.1 eV per atom below their measured enthalpies, and made volumes 5% too small, on average. Its competing phases and elements may have used any of our builds. Put on one zero, their energies agreed within 0.13 meV per atom in nine of ten, but about one magnetic run in fifty ended in another state."}, "notes": ["The hull is built from a list of measured and predicted phases of these elements, in the same method. Most of those were relaxed by a learned potential and then loosely by DFT, which in a few left the potential's cell as it was.", "The formation energy leaves out zero-point energy, which matters with so much hydrogen.", "The cohesive energy is relative to free atoms, and not to free molecules.", "An organic compound can lie far above the hull and still keep, since its bonds change only over high barriers.", "The groups are judged by their atoms' distances, and leave out bonds to metals.", "A label such as C1 counts that element's sites, in the structure's order.", "The formation energy is relative to graphite, H₂ molecules and O₂ molecules.", "Our list of phases has no other structure of this formula, so none was compared.", "In a crystal of molecules, the gap in r²SCAN+rVV10 was typically 35 to 45% narrower than by G₀W₀ in our tests."], "structure": {"cell": {"a": 7.363, "b": 8.537, "c": 12.769, "alpha": 73.22, "beta": 72.68, "gamma": 71.48}, "sites": [["C", "2i", 0.0214, 0.2499, 0.4559], ["C", "2i", 0.1019, 0.1159, 0.6407], ["C", "2i", 0.1335, 0.1078, 0.5293], ["C", "2i", 0.21, 0.9886, 0.7108], ["C", "2i", 0.2048, 0.7194, 0.9165], ["C", "2i", 0.2167, 0.8828, 0.9058], ["C", "2i", 0.2449, 0.4196, 0.0217], ["C", "2i", 0.2443, 0.5973, 0.0121], ["C", "2i", 0.2604, 0.9272, 0.9903], ["C", "2i", 0.2703, 0.972, 0.4876], ["C", "2i", 0.2893, 0.6396, 0.097], ["C", "2i", 0.2964, 0.8048, 0.086], ["C", "2i", 0.3518, 0.8548, 0.67], ["C", "2i", 0.3478, 0.8489, 0.1756], ["C", "2i", 0.3782, 0.8461, 0.5586], ["C", "2i", 0.471, 0.2948, 0.4864], ["H", "2i", 0.0017, 0.7761, 0.3281], ["H", "2i", 0.0064, 0.6497, 0.693], ["H", "2i", 0.1665, 0.6853, 0.8519], ["H", "2i", 0.1708, 0.4347, 0.8116], ["H", "2i", 0.2339, 0.4302, 0.6827], ["H", "2i", 0.2651, 0.0566, 0.9803], ["H", "2i", 0.2945, 0.9678, 0.4005], ["H", "2i", 0.2928, 0.2, 0.1223], ["H", "2i", 0.2671, 0.4898, 0.4501], ["H", "2i", 0.3188, 0.5448, 0.171], ["H", "2i", 0.4443, 0.7596, 0.7219], ["H", "2i", 0.4342, 0.7429, 0.3145], ["O", "2i", 0.0709, 0.2417, 0.3501], ["O", "2i", 0.1066, 0.634, 0.5071], ["O", "2i", 0.1269, 0.4742, 0.7413], ["O", "2i", 0.1751, 0.0133, 0.817], ["O", "2i", 0.2166, 0.3685, 0.9491], ["O", "2i", 0.2826, 0.3205, 0.1173], ["O", "2i", 0.3471, 0.9917, 0.1776], ["O", "2i", 0.3652, 0.397, 0.4156], ["O", "2i", 0.3956, 0.7157, 0.2551], ["O", "2i", 0.4449, 0.3136, 0.5824]], "relaxed_in": "r²SCAN+rVV10", "before_relaxation": {"source": "a measured one from the Crystallography Open Database", "space_group": "P-1", "cell": {"a": 7.768, "b": 8.596, "c": 12.804, "alpha": 73.37, "beta": 72.78, "gamma": 70.32}, "sites": [["C", "2i", 0.0118, 0.2555, 0.4627], ["C", "2i", 0.0936, 0.1191, 0.6462], ["C", "2i", 0.126, 0.1141, 0.5342], ["C", "2i", 0.201, 0.9932, 0.7149], ["C", "2i", 0.2022, 0.7221, 0.9203], ["C", "2i", 0.2122, 0.8849, 0.9091], ["C", "2i", 0.2454, 0.423, 0.0247], ["C", "2i", 0.2455, 0.5998, 0.0149], ["C", "2i", 0.2589, 0.9291, 0.9912], ["C", "2i", 0.2643, 0.9825, 0.4909], ["C", "2i", 0.2935, 0.6414, 0.0975], ["C", "2i", 0.2989, 0.8061, 0.0857], ["C", "2i", 0.343, 0.8625, 0.6725], ["C", "2i", 0.3502, 0.8522, 0.174], ["C", "2i", 0.3712, 0.8571, 0.5606], ["C", "2i", 0.4786, 0.2822, 0.4867], ["H", "2i", 0.0021, 0.7912, 0.3245], ["H", "2i", 0.0059, 0.6671, 0.6789], ["H", "2i", 0.1665, 0.6944, 0.8646], ["H", "2i", 0.177, 0.4491, 0.8034], ["H", "2i", 0.2427, 0.4436, 0.6881], ["H", "2i", 0.2635, 0.041, 0.9833], ["H", "2i", 0.2856, 0.9782, 0.4146], ["H", "2i", 0.2924, 0.2247, 0.1207], ["H", "2i", 0.2989, 0.464, 0.4459], ["H", "2i", 0.3225, 0.5582, 0.1617], ["H", "2i", 0.4195, 0.7783, 0.7189], ["H", "2i", 0.4223, 0.7509, 0.3029], ["O", "2i", 0.062, 0.249, 0.3569], ["O", "2i", 0.1165, 0.6343, 0.4987], ["O", "2i", 0.1447, 0.476, 0.7396], ["O", "2i", 0.1641, 0.0169, 0.822], ["O", "2i", 0.2156, 0.3725, 0.9543], ["O", "2i", 0.2849, 0.3249, 0.1199], ["O", "2i", 0.3488, 0.9928, 0.1745], ["O", "2i", 0.3789, 0.3866, 0.4155], ["O", "2i", 0.3975, 0.7199, 0.2538], ["O", "2i", 0.4497, 0.2961, 0.5833]]}}, "values": {"formation_energy_eV_per_atom": -0.565, "energy_above_hull_meV_per_atom": 159, "cohesive_energy_eV_per_atom": 5.3, "band_gap_eV": 2.88, "gap_is_direct": false, "least_direct_gap_eV": 2.9, "density_g_per_cm3": 1.7, "volume_Å3_per_atom": 9.34, "magnetic_order": "none", "covalent_groups_of_non_metals_per_formula_unit": {"C16H10O9": 1, "H2O": 1}, "dimensions_of_bonding": 0, "is_polar": false, "nearest_neighbours_Å": {"H–O": 0.97, "C–H": 1.08, "C–O": 1.22, "C–C": 1.39}, "neighbours": {"C1, C7, C14 and C16": "2 O at 1.22 to 1.32 Å (123° apart) and 1 C at 1.48 to 1.49 Å", "C2, C5, C9, C10, C11 and C13": "1 H at 1.08 Å and 2 C at 1.39 to 1.40 Å (C–C–C 119 to 120°)", "C3, C8, C12 and C15": "3 C at 1.39 to 1.49 Å", "C4 and C6": "1 O at 1.37 Å and 2 C at 1.39 Å", "H1, H3, H6, H7, H10 and H11": "1 C at 1.08 Å", "H2, H8, H9 and H12": "1 O at 0.99 to 1.02 Å, facing 1 O at 1.54 to 1.68 Å (O–H···O 151 to 178°)", "H4 and H5": "1 O at 0.97 to 0.98 Å, facing 1 O at 1.78 to 1.90 Å (O–H···O 172°)", "O1, O6, O8 and O9": "1 H at 0.99 to 1.02 Å and 1 C at 1.31 to 1.32 Å", "O2, O5, O7 and O10": "1 C at 1.22 to 1.23 Å", "O3": "2 H at 0.97 and 0.98 Å (108° apart)", "O4": "2 C at 1.37 Å (122° apart)"}, "lowest_mixture_of_other_formulas": [{"formula": "H2O", "space_group": "R-3", "share_of_atoms": 0.474, "formation_energy_eV_per_atom": -1.067, "structure_is_from": "the Materials Project"}, {"formula": "C", "share_of_atoms": 0.368}, {"formula": "CO2", "space_group": "Pa-3", "share_of_atoms": 0.158, "formation_energy_eV_per_atom": -1.384, "structure_is_from": "the Materials Project"}], "energy_above_that_mixture_meV_per_atom": 159}, "measured": ["Measured at 150 K: a = 7.768 Å, b = 8.596 Å, c = 12.804 Å, α = 73.37°, β = 72.78° and γ = 70.32° (Cadman et al., Dalton transactions, 2018; COD 7045423). The relaxed volume is 5.7% smaller. In the measured cell, the relaxed fractional coordinates put every atom but H within 0.14 Å of its measured place, and every H within 0.28 Å. A measured place of H is often rough, above all where it was found with X-rays, which hardly see H and put it too near the atom that it is bonded to."], "notes_on_the_results": {"notes": ["DFT reaches this structure both by itself and after a learned potential has taken the relaxation's first steps. No distortion of lower symmetry was looked for, except any that an order of spins or orbitals brings, so the crystal may be unstable against one.", "Its volume ends 6% smaller than in the measured structure from which it began. The calculation leaves out thermal and zero-point expansion.", "The strongest bonds, judged by their lengths, form separate C₁₆H₁₀O₉ and H₂O groups, and the shortest contact between those is H–O at 1.54 Å. Between atoms other than H it is O–O at 2.55 Å.", "No moments survive from a start with parallel spins.", "The band gap is indirect, from the zone-boundary point k = (0.5, 0.5, 0) to a point near k = (−0.33, 0.13, 0.24). The least direct gap lies at a point near k = (0.39, 0.27, −0.12). Here k is in the reciprocal axes of the conventional cell."]}, "run_times": {"relaxation_and_ground_state": ["The learned potential PET-MAD, first guess at the structure, which DFT may not use (76 atoms): 70 s on 4 vCPUs (AMD EPYC).", "r²SCAN+rVV10 single point, 2 runs (76 atoms, 18 k-points, spin-polarised): 34 to 37 s each on 16 vCPUs (Intel Xeon).", "r²SCAN+rVV10 relaxation, 4 runs (76 atoms): from 13 s (18 k-points, 2 steps) to 80 s (18 k-points, 14 steps) on 16 vCPUs (Intel Xeon), summing to 3.1 min.", "r²SCAN+rVV10 single point with band energies, 3 runs (76 atoms, 18 k-points): from 18 s (bands at 15 k-points) to 56 s (bands at 96 k-points) on 16 vCPUs (Intel Xeon), summing to 1.9 min.", "Together these used 1.7 vCPU-hours."]}}